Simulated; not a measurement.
{"formula": "Rh6Zn5Ge", "space_group": "Cmmm", "property": "plasma frequency and Fermi velocity", "method": {"name": "r²SCAN", "program": "The DFT code and BoltzTraP2 26.3.1", "known_error": "In our tests on 28 metals, its plasma frequencies missed the measured ones by 13% in the median and were mostly too high, most of all in the magnets Fe and FeSn, at 1.7 and 2.6 times the measured."}, "notes": ["BoltzTraP2 interpolated the bands from 10958 irreducible k-points. The sums over the Fermi surface are at 300 K, without spin–orbit coupling. The plasma frequency is Drude's, unscreened. All electrons are taken to have one mean free path λ, which isn't calculated. Correlations that make electrons heavier are left out."], "structure": {"cell": {"a": 4.224, "b": 12.67, "c": 5.971}, "sites": [["Rh", "4k", 0, 0, 0.2581], ["Rh", "8n", 0, 0.3374, 0.2521], ["Zn", "2b", 0.5, 0, 0], ["Zn", "4i", 0, 0.1674, 0], ["Zn", "4j", 0, 0.1727, 0.5], ["Ge", "2c", 0.5, 0, 0.5]], "relaxed_in": "r²SCAN", "starting_structure": "a calculated one from the Alexandria database"}, "values": {"plasma_frequency_eV": 5.89, "rms_fermi_velocity_1e5_m_per_s": 7.22, "resistivity_times_mean_free_path_1e-16_ohm_m2": 10.7, "lowest_plasma_frequency_eV": 5.63, "highest_plasma_frequency_eV": 6.17, "resistivity_times_mean_free_path_along_best_axis_1e-16_ohm_m2": 10.0, "resistivity_times_mean_free_path_along_worst_axis_1e-16_ohm_m2": 11.4}, "ground_state": {"method": "r²SCAN", "program": "dft", "energy_above_hull_meV_per_atom": 0, "magnetic_order": "none"}, "notes_on_the_results": {"notes": ["The plasma frequency is 6.17 eV along a, 5.87 along c and 5.63 along b, with a root mean square of 5.89. On their own k-mesh, these sums have 0.34 states per eV and atom at the Fermi level.", "The resistivity times λ is 10.0 × 10⁻¹⁶ Ω m² along a, 10.7 along c and 11.4 along b, with a harmonic mean of 10.7."]}, "run_times": {"this_property": ["r²SCAN single point with band energies, 23 runs (12 atoms, 270 k-points): from 11 s (bands at 99 k-points) to 40 s (bands at 1,218 k-points) on 16 vCPUs (AMD EPYC), summing to 10 min.", "BoltzTraP2, band interpolation and Boltzmann transport, 4 runs (12 atoms, 6 bands): from 12 s (99 irreducible k-points) to 20 s (1,530 irreducible k-points) on 4 vCPUs (AMD EPYC), summing to 56 s.", "BoltzTraP2, band interpolation and Boltzmann transport, 2 runs (12 atoms, 6 bands): 72 s (4,048 irreducible k-points) and 8.8 min (10,958 irreducible k-points) on 32 vCPUs (AMD EPYC).", "Together these used 8.1 vCPU-hours."]}}